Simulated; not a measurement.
{"formula": "LiTl2AlCl6", "space_group": "Fm-3m", "property": "Bader charges", "method": {"name": "r²SCAN, with Bader's analysis of the density", "program": "our DFT code", "known_error": "In our tests on over 100 crystals, our DFT code's and VASP's mean charges of an element differed by 0.01 e in the median, and by about 0.3 e at most, in perchlorates, where our DFT code's match a calculation with all the electrons."}, "notes": ["A Bader charge is not an oxidation state: in a salt it's usually smaller, and in an alloy it also counts how the atoms share the space.", "Our own script averages the atoms' charges, and gives any maximum of the density on a bond between two like atoms of a non-metal or metalloid to those atoms.", "The values leave out spin–orbit coupling.", "The remaining notes are on the crystal's structure and ground state.", "Without spin–orbit coupling, the gap in r²SCAN of a halide of Tl or Pb is typically about 10% too narrow.", "With spin–orbit coupling a gap in r²SCAN is usually too narrow, so it needn't be nearer the real one than the gap without."], "values": {"mean_charges_e": {"Li": 0.92, "Tl": 0.8, "Al": 2.48, "Cl": -0.83}, "mean_basin_volumes_Å3": {"Li": 3.8, "Tl": 29.6, "Al": 4.2, "Cl": 27.9}}, "structure": {"cell": {"a": 9.791}, "sites": [["Li", "4a", 0, 0, 0], ["Tl", "8c", 0.25, 0.25, 0.25], ["Al", "4b", 0.5, 0.5, 0.5], ["Cl", "24e", 0.2619, 0, 0]], "relaxed_in": "r²SCAN", "starting_structure": "a calculated one from the Open Quantum Materials Database"}, "ground_state": {"method": "r²SCAN", "program": "our DFT code", "energy_above_hull_meV_per_atom": 27, "magnetic_order": "none"}, "run_times": {"this_property": ["Our DFT code, r²SCAN single point with Bader charges (10 atoms, 6×6×6 k-mesh): 6 s on 4 vCPUs (AMD EPYC)."]}}